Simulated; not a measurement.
{"formula": "SrPdF4", "space_group": "I4/mcm", "property": "Seebeck coefficient against doping and temperature", "of": {"carriers": "electrons"}, "method": {"name": "Boltzmann equation at a constant relaxation time, on HSE06's bands with spin–orbit coupling, as our own script fitted them to its levels and r²SCAN's", "program": "The DFT code and BoltzTraP2 26.3.1"}, "notes": ["BoltzTraP2 interpolated the bands from 82 k-points that symmetry leaves distinct, and misses further points near the edges by about 1 meV.", "Each mass is that of one parabolic band with as many electrons and the same conductivity or Seebeck coefficient.", "The values without an axis are for grains of all orientations side by side.", "While one sign of carrier conducts, the coefficient depends on how the relaxation time changes with energy, and not on its length. The second set of values has scattering in proportion to the density of states, which in doped crystals missed measurements by more, nearly always falling short, and sometimes had the wrong sign.", "Doping only moves the Fermi level in the static crystal's bands, which is crude at 10²¹ per cm³. Phonon drag and polarons are left out, and whether the crystal can be so doped or so heated isn't calculated.", "The remaining notes are on the crystal's structure and ground state.", "In our tests on compounds of Rh, Ir, Pd, Pt or Au with oxygen or a halogen, the gap in r²SCAN was typically 30 to 50% narrower than HSE06's, which may itself be too wide."], "caution": "Some of these results are doubtful; see the notes after them.", "structure": {"cell": {"a": 5.826, "c": 10.68}, "sites": [["Sr", "4a", 0, 0, 0.25], ["Pd", "4d", 0, 0.5, 0], ["F", "16l", 0.1699, 0.6699, 0.1318]], "relaxed_in": "r²SCAN", "starting_structure": "a calculated one from the Materials Project"}, "values": {"net_doping_per_cm3": [1e+18, 1e+19, 1e+20, 1e+21], "seebeck_coefficient_microvolt_per_K": {"300 K": [-647, -449, -257, -102], "600 K": [-744, -545, -349, -164], "900 K": [-790, -591, -393, -200]}, "seebeck_coefficient_with_scattering_by_density_of_states_microvolt_per_K": {"300 K": [-584, -387, -196, -51], "600 K": [-677, -479, -283, -101], "900 K": [-731, -532, -335, -143]}, "seebeck_coefficient_by_axis_microvolt_per_K": {"a": {"300 K": [-649, -451, -258, -96], "600 K": [-738, -540, -343, -157], "900 K": [-783, -585, -387, -193]}, "c": {"300 K": [-646, -448, -256, -107], "600 K": [-747, -549, -353, -169], "900 K": [-794, -596, -398, -204]}}, "conductivity_over_relaxation_time_1e18_per_ohm_m_s": {"300 K": [0.014, 0.14, 1.4, 12], "600 K": [0.011, 0.11, 1.1, 9.4], "900 K": [0.008, 0.08, 0.79, 7.1]}, "conductivity_over_relaxation_time_by_axis_1e18_per_ohm_m_s": {"a": {"300 K": [0.009, 0.089, 0.88, 7.6], "600 K": [0.0068, 0.068, 0.67, 5.8], "900 K": [0.0049, 0.049, 0.48, 4.3]}, "c": {"300 K": [0.024, 0.24, 2.3, 20], "600 K": [0.019, 0.19, 1.9, 17], "900 K": [0.014, 0.14, 1.4, 13]}}, "fermi_level_above_the_conduction_band_bottom_eV": {"300 K": [-0.13, -0.07, -0.01, 0.09], "600 K": [-0.33, -0.21, -0.09, 0.06], "900 K": [-0.55, -0.37, -0.19, 0.0]}, "conductivity_mass_in_electron_masses": {"300 K": [2.0, 2.0, 2.1, 2.4], "600 K": [2.6, 2.6, 2.6, 3.0], "900 K": [3.5, 3.5, 3.6, 4.0]}, "seebeck_mass_in_electron_masses": {"300 K": [3.3, 3.3, 3.3, 3.7], "600 K": [3.5, 3.5, 3.5, 3.5], "900 K": [3.3, 3.3, 3.3, 3.2]}, "highest_power_factor_over_relaxation_time_1e10_W_per_m_K2_s": {"300 K": 13, "600 K": 25, "900 K": 28}, "doping_at_that_power_factor_per_cm3": {"300 K": 7e+20, "600 K": 9e+20, "900 K": 1e+21}, "seebeck_coefficient_at_that_power_factor_microvolt_per_K": {"300 K": -125, "600 K": -170, "900 K": -200}, "gap_of_these_bands_eV": 3.58}, "ground_state": {"method": "r²SCAN", "program": "dft", "energy_above_hull_meV_per_atom": 0, "magnetic_order": "none"}, "notes_on_the_results": {"notes": ["The bands are r²SCAN's, corrected by a fit to HSE06's own levels at 36 k-points. Near the edges the fit misses a point that is left out of it by about 3 meV, on average.", "The bands have a gap of 3.58 eV, against a gap of 1.65 eV in r²SCAN with spin–orbit coupling.", "Within 0.3 eV of their bottom, the conduction bands have minima at the zone-boundary point k = (0.5, 0.5, 0) (2 valleys) and at Γ (one valley, 0.26 eV higher). Here k is in the reciprocal axes of the conventional cell. Valleys with a barrier of under 15 meV between them count as one.", "The highest power factor is sought among the dopings of 10¹⁷ to 10²¹ per cm³ that give the coefficient the carriers' own sign, and leave the Fermi level within 0.5 eV of the gap. At 900 K it is still rising at one of those limits."], "on_the_method": {"known_error": "In our only tests with gaps over 1 eV in r²SCAN, on three oxides and TiCoSb, whose gaps reach 2.2 eV, it fell short of all 14 measured coefficients, typically by a third."}}, "run_times": {"this_property": ["r²SCAN+SOC single point with band energies, 4 runs (12 atoms, 75 k-points): from 9 s (bands at 6 k-points) to 16 s (bands at 76 k-points) on 16 vCPUs (AMD EPYC), summing to 45 s.", "Gaussian-process model of a hybrid's correction to the bands, 3 runs: 1 to 2 s each on 4 vCPUs (AMD EPYC), summing to 4 s.", "HSE06+SOC single point with band energies, 2 runs (12 atoms, 3×3×3 k-mesh, light settings): 97 s (bands at 12 k-points) and 1.8 min (bands at 18 k-points) on 16 vCPUs (AMD EPYC).", "BoltzTraP2, band interpolation and Boltzmann transport (12 atoms, 10 bands, 82 irreducible k-points): 5 s on 4 vCPUs (AMD EPYC).", "BoltzTraP2, band interpolation and search for valleys (12 atoms, 10 bands, 82 irreducible k-points): 2 s on 4 vCPUs (AMD EPYC).", "Together these used 67 vCPU-minutes."]}}